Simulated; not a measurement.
{"formula": "Rb3CrCl6", "space_group": "R-3c", "property": "relaxed structure and formation energy", "method": {"name": "r²SCAN+U+rVV10 (U = 1 eV on Cr)", "program": "dft", "known_error": "On oxides and halides with a U in our tests, it missed measured formation enthalpies by 0.03 eV per atom and volumes by 2% on average. Its competing phases and elements may have used any of our builds. Put on one zero, their energies agreed within 0.13 meV per atom in nine of ten, but about one magnetic run in fifty ended in another state."}, "notes": ["A learned potential took the relaxation's first steps, and DFT finished it. No distortion of lower symmetry was looked for, except any that an order of spins or orbitals brings, so the crystal may be unstable against one.", "The hull is built from a list of measured and predicted phases of these elements, in the same method. Most of those were relaxed by a learned potential and then loosely by DFT, which in a few left the potential's cell as it was.", "The energies of the metals with a U, and of O₂, F₂ and Cl₂, each have a shift that is fitted to measured formation enthalpies.", "The formation energy is relative to bcc Rb, Cr's fitted energy and Cl₂'s fitted energy.", "In our tests on five chlorides and bromides, the gap in r²SCAN with a U was up to 1.5 eV too narrow.", "r²SCAN+U+rVV10 can choose the wrong magnetic order, or give one to a crystal that really has none."], "caution": "Some of these results are doubtful; see the notes after them.", "structure": {"cell": {"a": 12.003, "c": 14.737}, "sites": [["Rb", "18e", 0.3579, 0, 0.25], ["Cr", "6b", 0, 0, 0], ["Cl", "36f", 0.0166, 0.1683, 0.4059]], "relaxed_in": "r²SCAN+U+rVV10 (U = 1 eV on Cr)", "before_relaxation": {"source": "a guess, made by putting other elements into another crystal's structure, and relaxing or resizing it with learned potentials", "space_group": "R-3c", "cell": {"a": 12.032, "c": 15.368}, "sites": [["Rb", "18e", 0.3518, 0, 0.25], ["Cr", "6b", 0, 0, 0], ["Cl", "36f", 0.0123, 0.1662, 0.4098]]}}, "values": {"formation_energy_eV_per_atom": -1.951, "energy_above_hull_meV_per_atom": 9, "band_gap_eV": 3.05, "gap_is_direct": true, "least_direct_gap_eV": 3.05, "density_g_per_cm3": 2.82, "volume_Å3_per_atom": 30.64, "magnetic_order": "ferromagnetic", "kind_of_order_is_decided_in_this_method": false, "net_moment_μB_per_formula_unit": 3.0, "dimensions_of_bonding": 3, "is_polar": false, "nearest_neighbours_Å": {"Cr–Cl": 2.38, "Rb–Cl": 3.25}, "neighbours": {"Rb": "8 Cl at 3.25 to 3.39 Å", "Cr": "6 Cl at 2.38 Å [CrCl₆ octahedron]", "Cl": "1 Cr at 2.38 Å and 4 Rb at 3.25 to 3.39 Å"}, "lowest_mixture_of_other_formulas": [{"formula": "Rb3Cr2Cl9", "space_group": "P6_3/mmc", "share_of_atoms": 0.7, "formation_energy_eV_per_atom": -1.846, "structure_is_by_analogy": true}, {"formula": "RbCl", "space_group": "Pm-3m", "share_of_atoms": 0.3, "formation_energy_eV_per_atom": -2.226, "structure_is_from": "the Materials Project"}], "energy_above_that_mixture_meV_per_atom": 9}, "notes_on_the_results": {"notes": ["The RbCl in the mixture lies 5 meV per atom below its usual form, which is in space group Fm-3m (COD 9009736).", "An estimate puts this formula's other structure higher. It rests on a stored DFT result in the DFT code's r²SCAN+U, shifted by a fit to the scale of the DFT code's r²SCAN+U+rVV10. Only the shift depends on a structure that a learned potential relaxed. The nearest is in space group P-31c, and is estimated to lie about 40 meV per atom higher.", "The relaxed crystal is itself among the listed phases, one built by analogy with a form of Rb₃CrBr₆.", "The magnetic order is undecided, since the lowest states are too close to rank with confidence. The spins lie 7.4 Å or more apart and hardly couple, so they would be paramagnetic at all but the lowest temperatures.", "The gap depends on the order: in r²SCAN+U+rVV10 and on the same k-points, another state, with opposed spins and no net moment, has a gap that is 0.09 eV wider.", "Occupations of the d shells' natural orbitals, out of 1 for each spin, with U = 1 eV on Cr: Cr, majority 0.99 × 2, 0.98, 0.37 × 2 and minority 0.25 × 2, 0.08 × 3.", "The band gap is direct, at Γ. Both edges of the gap belong to the majority spin. The valence bands are as high at the zone-boundary point k = (0, 0.5, 1), to within 0.01 eV. Here k is in the reciprocal axes of the conventional cell."]}, "run_times": {"relaxation_and_ground_state": ["The learned potential PET-OMat, first guess at the structure, which DFT may not use (20 atoms): 9 s on 4 vCPUs (Intel Xeon).", "r²SCAN+U+rVV10 single point, 10 runs (spin-polarised): from 6 s (20 atoms, 3×3×3 k-mesh) to 52 s (20 atoms, 128 k-points) on 16 vCPUs, summing to 3.5 min.", "r²SCAN+U+rVV10 single point, 2 runs (20 atoms, light settings): 8 s (3×3×3 k-mesh) and 11 s (16 k-points, spin-polarised) on 4 vCPUs (AMD EPYC).", "r²SCAN+U+rVV10 relaxation (20 atoms, 3×3×3 k-mesh, spin-polarised, 6 steps): 15 s on 16 vCPUs (AMD EPYC).", "r²SCAN+U+rVV10 single point with band energies, 2 runs (20 atoms, 128 k-points, spin-polarised): 22 s (bands at 27 k-points) and 28 s (bands at 10 k-points) on 16 vCPUs.", "Together these used 75 vCPU-minutes."]}}